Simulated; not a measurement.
{"formula": "K2PuHfO6", "space_group": "Fm-3m", "property": "magnetic ground state among collinear orders", "method": {"name": "r²SCAN+U (U = 1 eV on Pu)", "program": "dft", "known_error": "Our tests don't give its error for the magnetic order of a compound of Np or Pu, and it can choose the wrong order, or give one to a crystal that really has none."}, "notes": ["The moments are spins alone, and a site's is that within a sphere whose radius is about 0.4 of its atom's shortest bond.", "The values with spin–orbit coupling rest on a further run, with no atom moved and the spins started along c. All the others leave it out. A small change in an actinide's spin doesn't show that the coupling matters little.", "The moments on plutonium are the spins alone, without the orbital moment, which opposes the spin and is usually as large or larger. The real moments on plutonium, and their order, may be quite different, or they may vanish."], "caution": "Some of these results are doubtful; see the notes after them.", "values": {"magnetic_order": "antiferromagnetic", "kind_of_order_is_decided_in_this_method": true, "net_moment_μB_per_formula_unit": 0.0, "site_moments_μB": {"Pu": [2.12, -2.12], "O": [0.07, -0.07]}, "with_spin_orbit": {"sizes_of_spin_moments_μB": {"Pu": 1.94}}, "without_it_on_the_same_k_points": {"sizes_of_spin_moments_μB": {"Pu": 2.12}}, "list_of_orders": [{"order": "the ground state's order (spins opposed in none of the Pu–Pu pairs at 5.86 Å and all at 5.88 Å)", "energy_meV_per_magnetic_atom": -8.5}, {"order": "spins opposed in 2/3 of the Pu–Pu pairs at 5.86 Å and 1/3 at 5.88 Å", "energy_meV_per_magnetic_atom": -6.2}, {"order": "parallel spins", "energy_meV_per_magnetic_atom": 0}, {"order": "spins opposed in 2/3 of the Pu–Pu pairs at 5.86 Å and 2/3 at 5.88 Å", "energy_meV_per_magnetic_atom": 1.5}]}, "structure": {"cell": {"a": 8.301}, "sites": [["K", "8c", 0.25, 0.25, 0.25], ["Pu", "4a", 0, 0, 0], ["Hf", "4b", 0.5, 0.5, 0.5], ["O", "24e", 0.2493, 0, 0]], "relaxed_in": "r²SCAN+U (U = 1 eV on Pu)", "starting_structure": "a calculated one from the Alexandria database"}, "ground_state": {"method": "r²SCAN+U", "program": "dft", "energy_above_hull_meV_per_atom": 33}, "notes_on_the_results": {"notes": ["By their coarse meshes of k-points, the list's energies can be several meV off.", "Spins are opposed in half of the Pu–Pu pairs at 5.87 Å and in all at 8.30 Å. The spins form alternating (111) layers, 4.8 Å apart.", "This is the lowest state found from five collinear starts. The list's distances and energies, per Pu, are from rougher runs with fewer k-points, on the structure relaxed from parallel spins. With the full k-points, and relaxed only where that promised a gain, this state lies 8.4 meV per Pu below parallel spins. Relaxing this order promised next to no gain, so its structure is the one to which the parallel start relaxed. The list leaves out the state without moments, which lies at +504.", "An order of the f orbitals strains the crystal by up to 0.5%, which is averaged out in the structure that is given.", "The electrons with a U may settle in several states, and this is the lowest that a search found in this cell. The orbitals with a U have less symmetry than the starting structure, and the atoms were free to follow. A run that starts from free atoms' orbitals, with high parallel spins, ends instead in a metal. That lies 39 meV per atom above the lowest state that a search of the orbitals finds, with both on a starting guess that a learned potential had relaxed and DFT hadn't."]}}